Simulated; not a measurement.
{"formula": "BaIn11Ga", "space_group": "C2/m", "property": "relaxed structure and formation energy", "method": {"name": "r²SCAN", "program": "dft", "known_error": "On alloys and other crystals with few anions or none in our tests, it missed measured formation enthalpies by 0.05 eV per atom and volumes by 1.5% on average. Its competing phases and elements may have used any of our builds. Put on one zero, their energies agreed within 0.13 meV per atom in nine of ten, but about one magnetic run in fifty ended in another state."}, "notes": ["A learned potential took the relaxation's first steps, and DFT finished it. No distortion of lower symmetry was looked for, except any that an order of spins or orbitals brings, so the crystal may be unstable against one.", "The hull is built from a list of measured and predicted phases of these elements, in the same method. Most of those were relaxed by a learned potential and then loosely by DFT, which in a few left the potential's cell as it was.", "The states at the Fermi level are averaged over about 0.1 eV.", "A label such as In1 counts that element's sites, in the structure's order.", "The formation energy is relative to bcc Ba, tetragonal In and α-Ga.", "Our list of phases has no other structure of this formula, so none was compared."], "structure": {"cell": {"a": 6.241, "b": 14.167, "c": 8.391, "beta": 105.17}, "sites": [["Ba", "2a", 0, 0, 0], ["In", "2c", 0, 0, 0.5], ["In", "4e", 0.25, 0.25, 0], ["In", "8j", 0.1081, 0.3923, 0.2273], ["In", "8j", 0.1967, 0.1747, 0.3614], ["Ga", "2d", 0, 0.5, 0.5]], "relaxed_in": "r²SCAN", "before_relaxation": {"source": "a calculated one from the Alexandria database", "space_group": "C2/m", "cell": {"a": 6.343, "b": 15.021, "c": 8.209, "beta": 109.51}, "sites": [["Ba", "2a", 0, 0, 0], ["In", "2c", 0, 0, 0.5], ["In", "4e", 0.25, 0.25, 0], ["In", "8j", 0.1011, 0.3938, 0.2205], ["In", "8j", 0.1872, 0.1751, 0.3623], ["Ga", "2d", 0, 0.5, 0.5]]}}, "values": {"formation_energy_eV_per_atom": -0.14, "energy_above_hull_meV_per_atom": 69, "cohesive_energy_eV_per_atom": 2.54, "band_gap_eV": 0.0, "states_at_fermi_level_per_eV_per_atom": 0.44, "unenhanced_sommerfeld_coefficient_mJ_per_K2_per_mol_of_atoms": 1.04, "density_g_per_cm3": 6.82, "volume_Å3_per_atom": 27.54, "magnetic_order": "none", "dimensions_of_bonding": 3, "is_polar": false, "nearest_neighbours_Å": {"In–Ga": 2.97, "In–In": 3.05, "Ba–In": 3.79}, "neighbours": {"Ba": "18 In at 3.79 to 4.20 Å", "In1": "8 In (4 at 3.12 and 4 at 3.26 Å), 2 Ga at 3.12 Å and 2 Ba at 4.20 Å [icosahedron]", "In2": "10 In at 3.06 to 3.70 Å and 2 Ba at 3.87 Å [icosahedron]", "In3": "1 Ga at 2.97 Å, 9 In at 3.05 to 3.70 Å and 2 Ba at 3.79 and 4.07 Å [distorted icosahedron]", "In4": "12 In at 3.10 to 3.89 Å, 1 Ga at 3.15 Å and 1 Ba at 3.86 Å", "Ga": "10 In (4 at 2.97, 2 at 3.12 and 4 at 3.15 Å)"}, "lowest_mixture_of_other_formulas": [{"formula": "In", "space_group": "Cmce", "share_of_atoms": 0.615, "formation_energy_eV_per_atom": -0.019, "lies_below_the_elements_reference": true, "structure_is_by_analogy": true}, {"formula": "BaIn4", "space_group": "I4/mmm", "share_of_atoms": 0.288, "formation_energy_eV_per_atom": -0.513, "structure_is_from": "the Materials Project"}, {"formula": "BaGa4", "space_group": "I4/mmm", "share_of_atoms": 0.096, "formation_energy_eV_per_atom": -0.509, "structure_is_from": "the Materials Project"}], "energy_above_that_mixture_meV_per_atom": 69}, "notes_on_the_results": {"notes": ["No moments survive from a start with parallel spins."]}, "run_times": {"relaxation_and_ground_state": ["The learned potential PET-MAD, first guess at the structure, which DFT may not use (13 atoms): 9 s on 4 vCPUs (AMD EPYC).", "r²SCAN single point, 2 runs (13 atoms): 29 s (40 k-points, spin-polarised) and 46 s (96 k-points, light settings) on 4 vCPUs.", "r²SCAN single point, 2 runs (13 atoms): 11 s (96 k-points, spin-polarised, light settings) and 16 s (288 k-points) on 16 vCPUs (AMD EPYC).", "r²SCAN relaxation, 3 runs (13 atoms): from 19 s (120 k-points, 6 steps) to 27 s (288 k-points, 5 steps) on 16 vCPUs (AMD EPYC), summing to 73 s.", "r²SCAN single point with band energies (13 atoms, 160 k-points, bands at 186 k-points): 22 s on 16 vCPUs (AMD EPYC).", "Together these used 38 vCPU-minutes."]}}